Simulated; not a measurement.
{"formula": "TbUSe4", "space_group": "C2/m", "property": "magnetic ground state among collinear orders", "method": {"name": "r²SCAN+rVV10", "program": "our DFT code", "known_error": "On compounds of Ce, Yb and the actinides in our tests, it told rightly whether a magnet has a net moment or is an antiferromagnet in 29 of 41, and gave moments to 30 of 43 that have no magnetic order. Its competing phases and elements may have used any of our builds. Put on one zero, their energies agreed within 0.13 meV per atom in nine of ten, but about one magnetic run in fifty ended in another state."}, "notes": ["The moments are spins alone, and a site's is that within a sphere whose radius is about 0.4 of its atom's shortest bond.", "A label such as Se2 counts that element's sites, in the structure's order.", "The values with spin–orbit coupling rest on a further run, with no atom moved and the spins started along c. All the others leave it out. That run, and the one without it on the same k-points, are VASP's in r²SCAN, since our DFT code can't add it with our PAW files that hold 4f electrons in the core. VASP's hold them there too. A small change in an actinide's spin doesn't show that the coupling matters little.", "Tb is calculated as trivalent, with its 4f electrons held in the core, so their moment and levels are left out. Its PAW file is pslibrary's, regenerated with an added f projector that was set by agreement with VASP.", "A partly filled 5f shell has several states in r²SCAN, and a calculation can end in one that is up to 0.1 eV per atom above the lowest, with another gap and another ranking of the magnetic orders.", "The moments on uranium are the spins alone, without the orbital moment, which opposes the spin and is usually as large or larger. The real moments on uranium, and their order, may be quite different, or they may vanish.", "r²SCAN puts the filled 5f levels of uranium too high and the empty ones too low, so the real gap may be much wider than r²SCAN's.", "With spin–orbit coupling a gap in r²SCAN+rVV10 is usually too narrow, so it needn't be nearer the real one than the gap without.", "The ground state's values with spin–orbit coupling are our DFT code's without it, plus the changes that VASP finds in r²SCAN, since our DFT code can't add it with our PAW files that hold 4f electrons in the core."], "caution": "Some of these results are doubtful; see the notes after them.", "values": {"magnetic_order_without_4f_moments": "antiferromagnetic", "kind_of_order_is_decided_in_this_method": true, "net_moment_without_4f_moments_μB_per_formula_unit": 0.0, "site_moments_without_4f_moments_μB": {"U": [1.36, -1.36], "Se2": [0.06, -0.06]}, "with_spin_orbit": {"sizes_of_spin_moments_without_4f_moments_μB": {"U": 1.28}}, "without_it_on_the_same_k_points": {"sizes_of_spin_moments_without_4f_moments_μB": {"U": 1.36}}, "list_of_orders": [{"order": "the ground state's order (spins opposed in all of the U–U pairs at 4.16 Å, half at 6.57 Å and none at 7.07 Å)", "energy_meV_per_magnetic_atom": -12.2}, {"order": "spins opposed in all of the U–U pairs at 4.16 Å, half at 6.57 Å and all at 7.07 Å", "energy_meV_per_magnetic_atom": -7.7}, {"order": "spins opposed in none of the U–U pairs at 4.16 Å, none at 6.57 Å and all at 7.07 Å", "energy_meV_per_magnetic_atom": -3.6}, {"order": "spins opposed in none of the U–U pairs at 4.16 Å, all at 6.57 Å and all at 7.07 Å", "energy_meV_per_magnetic_atom": -2.7}, {"order": "parallel spins", "energy_meV_per_magnetic_atom": 0}]}, "structure": {"cell": {"a": 12.478, "b": 4.155, "c": 7.064, "beta": 101.25}, "sites": [["Tb", "2a", 0, 0, 0], ["U", "2d", 0, 0.5, 0.5], ["Se", "4i", 0.1227, 0, 0.3885], ["Se", "4i", 0.377, 0, 0.1374]], "relaxed_in": "r²SCAN+rVV10", "starting_structure": "a calculated one from the Alexandria database"}, "ground_state": {"method": "r²SCAN+rVV10", "program": "our DFT code", "energy_above_hull_meV_per_atom": 72}, "notes_on_the_results": {"notes": ["By their coarse meshes of k-points, the list's energies can be several meV off.", "Spins are opposed in all of the U–U pairs at 4.16 Å. The spins form alternating (110) layers, 3.9 Å apart.", "This is the lowest state found from 11 collinear starts. The list's distances and energies, per U, are from rougher runs with fewer k-points, on the structure relaxed from parallel spins. With the two compared states relaxed and with the full k-points, this state lies 12.2 meV per U below parallel spins. The list leaves out further states, from −1.3 up.", "The ground state's band edges weren't searched for again with spin–orbit coupling, so its gap with that may be too wide."]}}